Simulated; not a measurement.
{"formula": "YFeRuGe2", "space_group": "I-4m2", "property": "altermagnetism and spin splitting", "method": {"name": "r²SCAN", "program": "dft", "known_error": "Its classing of a given order agreed with a second analysis for all 137 antiferromagnets in our tests, so it is as sure as the calculated order and structure."}, "notes": ["These values belong to the calculated collinear order, which may well not be the real one, and another order would have others.", "In the calculated order, spins are opposed in half of the Fe–Fe pairs at 3.99 Å and in all at 5.64 Å. The real crystal's pattern can be another.", "The remaining notes are on the crystal's structure and ground state.", "r²SCAN puts the magnetic metals Cr, Fe and Co too low in energy beside many of their compounds, so one that has been made can seem unstable, most of all where that element is among its competing phases.", "r²SCAN can give a metal moments that are too large, or that the real one lacks, and can choose the wrong order."], "structure": {"cell": {"a": 3.985, "c": 10.737}, "sites": [["Y", "2a", 0, 0, 0], ["Fe", "2c", 0, 0.5, 0.25], ["Ru", "2d", 0, 0.5, 0.75], ["Ge", "4e", 0, 0, 0.3823]], "relaxed_in": "r²SCAN", "starting_structure": "a calculated one from the Open Quantum Materials Database"}, "values": {"is_altermagnet": false, "largest_spin_moment_within_a_sphere_μB": 2.79}, "ground_state": {"method": "r²SCAN", "program": "dft", "energy_above_hull_meV_per_atom": 24, "magnetic_order": "antiferromagnetic"}, "notes_on_the_results": {"notes": ["It isn't an altermagnet, since a translation takes one spin's atoms to the other's, which makes the two spins' bands the same at every k-point. None of the orders that were searched is one."]}}